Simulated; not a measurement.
{"formula": "CsNpWO6", "space_group": "Imma", "property": "magnetic ground state among collinear orders", "method": {"name": "r²SCAN", "program": "dft", "known_error": "On compounds of Ce, Yb and the actinides in our tests, it told rightly whether a magnet has a net moment or is an antiferromagnet in 29 of 41, and gave moments to 30 of 43 that have no magnetic order."}, "notes": ["The moments are spins alone, and a site's is that within a sphere whose radius is about 0.4 of its atom's shortest bond.", "A label such as O2 counts that element's sites, in the structure's order.", "The values with spin–orbit coupling rest on a further run, with no atom moved and the spins started along c. All the others leave it out. A small change in an actinide's spin doesn't show that the coupling matters little.", "A partly filled 5f shell has several states in r²SCAN, and a calculation can end in one that is up to 0.1 eV per atom above the lowest, with another gap and another ranking of the magnetic orders.", "The moments on neptunium are the spins alone, without the orbital moment, which opposes the spin and is usually as large or larger. The real moments on neptunium, and their order, may be quite different, or they may vanish.", "r²SCAN puts the filled 5f levels of neptunium too high and the empty ones too low, so the real gap may be much wider than r²SCAN's, as it was by 1.5 to 2 eV in our tests of three dioxides.", "The ground state's two gaps alone don't show whether spin–orbit coupling has inverted the bands.", "With spin–orbit coupling a gap in r²SCAN is usually too narrow, unless the bands are inverted, so it needn't be nearer the real one than the gap without."], "caution": "Some of these results are doubtful; see the notes after them.", "values": {"magnetic_order": "ferromagnetic", "kind_of_order_is_decided_in_this_method": false, "net_moment_μB_per_formula_unit": 2.0, "magnetisation_T": 0.15, "site_moments_μB": {"Np": 1.77, "O2": -0.09, "O3": -0.03}, "with_spin_orbit": {"sizes_of_spin_moments_μB": {"Np": 1.64}, "net_spin_moment_μB_per_formula_unit": 1.88}, "without_it_on_the_same_k_points": {"sizes_of_spin_moments_μB": {"Np": 1.77}, "net_spin_moment_μB_per_formula_unit": 2.0}, "list_of_orders": [{"order": "parallel spins", "energy_meV_per_magnetic_atom": 0}, {"order": "spins opposed in none of the Np–Np pairs at 3.91 Å, all at 6.56 Å and none at 7.41 Å", "energy_meV_per_magnetic_atom": 0.7}, {"order": "spins opposed in none of the Np–Np pairs at 3.91 Å, half at 6.56 Å and all at 7.41 Å", "energy_meV_per_magnetic_atom": 1.0}, {"order": "spins opposed in all of the Np–Np pairs at 3.91 Å, none at 6.56 Å and none at 7.41 Å", "energy_meV_per_magnetic_atom": 1.3}]}, "structure": {"cell": {"a": 7.41, "b": 7.811, "c": 10.816}, "sites": [["Cs", "4e", 0, 0.25, 0.6147], ["Np", "4a", 0, 0, 0], ["W", "4c", 0.25, 0.25, 0.25], ["O", "4e", 0, 0.25, 0.2968], ["O", "4e", 0, 0.25, 0.9284], ["O", "16j", 0.2026, 0.0769, 0.13]], "relaxed_in": "r²SCAN", "starting_structure": "a calculated one from the Alexandria database"}, "ground_state": {"method": "r²SCAN", "program": "dft", "energy_above_hull_meV_per_atom": 39}, "notes_on_the_results": {"notes": ["By their coarse meshes of k-points, the list's energies can be several meV off.", "The magnetic order is undecided, since the lowest states are too close to rank with confidence. One of them has opposed spins and no net moment, and the values are for another.", "This is the lowest state found from ten collinear starts. The list's distances and energies, per Np, are from rougher runs with fewer k-points, on the structure relaxed from parallel spins. With the full k-points, and relaxed only where that promised a gain, the best other state lies 0.7 meV per Np higher. The gap depends on the order: in r²SCAN and on the same k-points, another state, with opposed spins and no net moment, has a gap that is 0.32 eV wider. In the rougher runs, an opposed order at +1.3 meV per Np has a gap in r²SCAN that is 0.44 eV wider than parallel spins'. The list leaves out further states, from +2.3 up."]}}